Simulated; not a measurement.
{"formula": "Rh12GaB6", "space_group": "Im-3", "property": "Bader charges", "method": {"name": "r²SCAN, with Bader's analysis of the density", "program": "our DFT code", "known_error": "In our tests on over 100 crystals, our DFT code's and VASP's mean charges of an element differed by 0.01 e in the median, and by about 0.3 e at most, in perchlorates, where our DFT code's match a calculation with all the electrons."}, "notes": ["A Bader charge is not an oxidation state: in a salt it's usually smaller, and in an alloy it also counts how the atoms share the space.", "Our own script averages the atoms' charges, and gives any maximum of the density on a bond between two like atoms of a non-metal or metalloid to those atoms.", "Electrons between the atoms, as in an electride, count as an atom's unless the density has a maximum there."], "caution": "The crystal's structure or ground state is in some doubt; see the notes after the results.", "structure": {"cell": {"a": 7.58}, "sites": [["Rh", "24g", 0, 0.1823, 0.3079], ["Ga", "2a", 0, 0, 0], ["B", "12e", 0.1199, 0, 0.5]], "relaxed_in": "r²SCAN", "starting_structure": "a calculated one from the Alexandria database"}, "values": {"mean_charges_e": {"Rh": -0.12, "Ga": 0.52, "B": 0.16}, "mean_basin_volumes_Å3": {"Rh": 14.2, "Ga": 11.5, "B": 6.0}}, "ground_state": {"method": "r²SCAN", "program": "our DFT code", "energy_above_hull_meV_per_atom": 33, "magnetic_order": "ferromagnetic", "kind_of_order_is_decided_in_this_method": false}, "notes_on_the_results": {"notes": ["The remaining notes are on the crystal's structure and ground state.", "The magnetic order is undecided, since the lowest states are too close to rank with confidence. DFT often gives a metal weak moments that the real one lacks, so this one's may not be real."]}, "run_times": {"this_property": ["Our DFT code, r²SCAN single point with Bader charges (19 atoms, 8×8×8 k-mesh, spin-polarised): 50 s on 16 vCPUs (Intel Xeon)."]}}